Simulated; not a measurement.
{"formula": "Sr2Pt3GeSi4", "space_group": "P-4m2", "property": "plasma frequency and Fermi velocity", "method": {"name": "r²SCAN", "program": "The DFT code and BoltzTraP2 26.3.1", "known_error": "In our tests on 28 metals, its plasma frequencies missed the measured ones by 13% in the median and were mostly too high, most of all in the magnets Fe and FeSn, at 1.7 and 2.6 times the measured."}, "notes": ["BoltzTraP2 interpolated the bands from 1771 irreducible k-points. The sums over the Fermi surface are at 300 K, without spin–orbit coupling. The plasma frequency is Drude's, unscreened. All electrons are taken to have one mean free path λ, which isn't calculated. Correlations that make electrons heavier are left out."], "values": {"plasma_frequency_eV": 4.74, "rms_fermi_velocity_1e5_m_per_s": 6.51, "resistivity_times_mean_free_path_1e-16_ohm_m2": 15.4, "lowest_plasma_frequency_eV": 2.2, "highest_plasma_frequency_eV": 5.59, "resistivity_times_mean_free_path_along_best_axis_1e-16_ohm_m2": 11.4, "resistivity_times_mean_free_path_along_worst_axis_1e-16_ohm_m2": 50.5}, "structure": {"cell": {"a": 4.322, "c": 9.971}, "sites": [["Sr", "2g", 0, 0.5, 0.253], ["Pt", "1a", 0, 0, 0], ["Pt", "2g", 0, 0.5, 0.6185], ["Ge", "1b", 0.5, 0.5, 0], ["Si", "1c", 0.5, 0.5, 0.5], ["Si", "1d", 0, 0, 0.5], ["Si", "2g", 0, 0.5, 0.8637]], "relaxed_in": "r²SCAN", "starting_structure": "a calculated one from the Alexandria database"}, "ground_state": {"method": "r²SCAN", "program": "dft", "energy_above_hull_meV_per_atom": 40, "magnetic_order": "none"}, "notes_on_the_results": {"notes": ["The plasma frequency is 5.59 eV in the ab plane and 2.20 along c, with a root mean square of 4.74. On their own k-mesh, these sums have 0.38 states per eV and atom at the Fermi level.", "The resistivity times λ is 11.4 × 10⁻¹⁶ Ω m² in the ab plane and 50.5 along c, with a harmonic mean of 15.4."]}, "run_times": {"this_property": ["r²SCAN single point with band energies (10 atoms, 256 k-points, bands at 50 k-points): 26 s on 4 vCPUs (AMD EPYC).", "r²SCAN single point with band energies, 9 runs (10 atoms, 256 k-points): from 13 s (bands at 126 k-points) to 26 s (bands at 885 k-points) on 16 vCPUs (AMD EPYC), summing to 3.0 min.", "BoltzTraP2, band interpolation and Boltzmann transport, 5 runs (10 atoms, 5 bands): from 4 s (50 irreducible k-points) to 22 s (1,771 irreducible k-points) on 4 vCPUs (AMD EPYC), summing to 45 s.", "Together these used 52 vCPU-minutes."]}}